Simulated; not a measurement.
{"formula": "LuBiO3", "space_group": "C2/c", "property": "point defect", "of": {"defect": "N on O's site", "site": ["O", "8f", 0.0774, 0.1713, 0.0792]}, "method": {"name": "HSE06 supercell at one k-point, with the atoms held where r²SCAN left them after a search in PBEsol, and corrected for its size", "program": "VASP 6.6.1, with our DFT code for the band gap and the permittivities, and pydefect 0.10.1 for the correction"}, "notes": ["In such a compound of Bi, HSE06's gap may be too wide as well as too narrow, and the levels' depths err with it.", "The remaining notes are on the crystal's structure and ground state.", "With spin–orbit coupling a gap in r²SCAN is usually too narrow, so it needn't be nearer the real one than the gap without."], "caution": "Some of these results are doubtful; see the notes after them.", "structure": {"cell": {"a": 10.25, "b": 6.096, "c": 10.459, "beta": 108.45}, "sites": [["Lu", "4c", 0.25, 0.25, 0], ["Lu", "4e", 0, 0.2497, 0.25], ["Bi", "8f", 0.1362, 0.1689, 0.6347], ["O", "8f", 0.0774, 0.1713, 0.0792], ["O", "8f", 0.1489, 0.0356, 0.8274], ["O", "8f", 0.1673, 0.4593, 0.368]], "relaxed_in": "r²SCAN", "starting_structure": "a calculated one from the Alexandria database"}, "values": {"host_band_gap_eV": 4.1, "stable_charges": null, "transition_levels": [{"charges": "+3/+2", "above_valence_band_eV": 1.19, "below_conduction_band_eV": 2.91}, {"charges": "+2/0", "above_valence_band_eV": null, "below_conduction_band_eV": null}, {"charges": "0/-1", "above_valence_band_eV": 1.67, "below_conduction_band_eV": 2.43}]}, "ground_state": {"method": "r²SCAN", "program": "our DFT code", "energy_above_hull_meV_per_atom": 31, "magnetic_order": "none"}, "notes_on_the_results": {"notes": ["Charges from +3 to −1 were calculated, in a supercell of 60 atoms whose images lie 10.3 Å apart. There, at one mean-value k-point, away from Γ, VASP relaxed 21 defect structures with PBEsol, and then, with r²SCAN, the best at each charge that the defect held. A relaxation stops, often at its first step in the second functional, once it is predicted to gain under 4 meV more in the first or 8 meV in the second, and that gain is counted. One that runs out of steps may have up to 50 meV left. The size correction (after Kumagai and Oba) uses a static permittivity of 14 to 41 by axis. Of three sites it is on the one that is lowest at a charge of −1, by 0.01 and 0.31 eV in PBEsol. Its other charges were started only there, and on another site its levels may differ. Of the six sites that O has, only three were calculated.", "VASP then ran HSE06 on six of the defect's structures and on the perfect cell, with the atoms held. Those are the states that were stable in r²SCAN or might become so, and the hybrid hasn't tested any other charge. The valence-band top is the perfect cell's highest level, moved by r²SCAN's step from its k-point to the true top, and the gap of 4.1 eV is HSE06's by our DFT code. These values leave out spin–orbit coupling, which narrows the ground state's gap by 0.31 eV.", "The study in r²SCAN has these doubts. The closed shell at a charge of +1 came out unstable beside a stable open one, from whose structure it wasn't started. So a lower form or spin of it may have been missed, and its energy and levels aren't settled. The hybrid ran only on its structures, so a level beside a charge of +1 isn't settled here either.", "As the Fermi level rises through the gap, the defect's charge seems to go from +3 to +2, then 0, then −1. (+3/+2) lies 1.19 eV above the valence-band top and 2.91 eV below the conduction-band bottom. (+2/0) isn't settled, and came out 1.67 eV above the valence-band top and 2.43 eV below the conduction-band bottom. It takes more than one electron at once (negative U), and there the charge +1 lies 0.37 eV higher. (0/−1) lies 1.67 eV above the valence-band top and 2.43 eV below the conduction-band bottom.", "Counting from the valence-band top, the study from r²SCAN's energies, in the same gap, has (+3/+2) at 1.09 eV; (+2/0) at 1.47 eV; (0/−1) at 1.62 eV. Not all of that study's levels are settled.", "At a charge of −1, it has 2 Bi at 2.18 to 2.28 Å and 2 Lu at 2.25 to 2.29 Å, where O had 2 Bi at 2.19 to 2.59 Å and 2 Lu at 2.23 Å. At a charge of 0, with one unpaired electron and 52% of the atoms' spin on one N, it has 2 Bi at 2.23 to 2.37 Å and 2 Lu at 2.30 Å, where O had 2 Bi at 2.19 to 2.59 Å and 2 Lu at 2.23 Å. At a charge of +2, with one unpaired electron and 89% of the atoms' spin on one N and one O, it has 1 O at 1.38 Å and 2 Lu at 2.32 to 2.41 Å, where O had 2 Bi at 2.19 to 2.59 Å and 2 Lu at 2.23 Å (of which 2 Bi are now 2.41 to 3.14 Å away), and lies 0.6 Å off the site, and one O atom has moved 0.9 Å towards the defect's site. At a charge of +3, it has 1 O at 1.27 Å and 2 Lu at 2.34 to 2.39 Å, where O had 2 Bi at 2.19 to 2.59 Å and 2 Lu at 2.23 Å (of which 2 Bi are now 2.94 to 3.24 Å away), and lies 0.5 Å off the site, and one O atom has moved 1.5 Å towards the defect's site.", "At a charge of +3, HSE06 leaves a force of 1.1 eV/Å, net of any in the perfect cell, on an atom, so that state might gain up to some tenths of an eV by relaxing.", "At a charge of +3 at least one starting structure didn't settle, or rearranged the whole cell, and is left out.", "No charge more positive than +3 was calculated, though it may reach one, so a level may be missing. Only the nearest neighbours are listed, so longer bonds may be left out.", "The remaining notes are on the crystal's structure and ground state.", "The crystal's relaxation began in space group Cc with 20 atoms in the primitive cell, and ended within 0.03 Å of the higher symmetry of space group C2/c.", "Without spin–orbit coupling, a wide gap in r²SCAN of an oxide of Bi is typically within about 10% of the measured edge of absorption."], "on_the_method": {"known_error": "Only two deep acceptors' levels were checked, which were 0.06 and 0.13 eV deeper than measured."}}, "run_times": {"this_property": ["Our DFT code, r²SCAN single point (20 atoms, 32 k-points): 19 s on 4 vCPUs (Intel Xeon).", "Our DFT code, r²SCAN single point (20 atoms, 120 k-points): 14 s on 16 vCPUs (AMD EPYC).", "Our DFT code, HSE06 single point with band energies (20 atoms, 18 k-points, bands at 4 k-points): 99 s on 16 vCPUs (AMD EPYC).", "Our DFT code, r²SCAN single point with band energies (20 atoms, 64 k-points, bands at 4 k-points): 33 s on 4 vCPUs (Intel Xeon).", "Our DFT code, r²SCAN DFPT Γ-point phonons, permittivity and Born charges with their ground state (20 atoms, 32 k-points, further k-points of its own for the field's response): 71 s on 16 vCPUs (AMD EPYC).", "Our DFT code, r²SCAN DFPT Γ-point phonons with their ground state (20 atoms, 108 k-points): 2.6 min on 16 vCPUs (AMD EPYC).", "pydefect, finite-size charge corrections, 37 runs: 2 to 3 s each on 4 vCPUs, summing to 83 s.", "Its runs, timed or not, include those on the perfect crystal, and the semilocal search for the defect's structures."]}}